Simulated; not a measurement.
{"formula": "BaDy2CoO5", "space_group": "Immm", "property": "phonon spectrum", "method": {"name": "harmonic phonons by finite displacements in r²SCAN+U", "program": "Our DFT code for the forces and phonopy 4.13 for the interpolation, with our own scripts for the force constants and sums", "known_error": "In our tests of r²SCAN, 11 of 136 crystals with a measured structure had an imaginary mode, and in 7 crystals whose lowest mode was at 20i to 73i cm⁻¹, VASP's lay within 9 cm⁻¹ of it."}, "notes": ["The force constants are from frozen waves at 6 distinct wavevectors, on a superlattice that is at least 7 Å across.", "Its magnetic state has less symmetry than its space group, as has any distortion that comes with it, which can split modes, and where it makes two kinds of one named point, the softer is listed.", "The LO–TO splitting is from Born charges and ε∞ found by perturbation theory in our DFT code with PBEsol+U, on the crystal as relaxed in PBEsol+U, with a U of 3.32 eV on Co, so the longitudinal modes and the highest frequency are less sure than the rest.", "The optical frequencies at Γ are without the shift of the longitudinal modes.", "The zone's boundary is listed only where a wave doubles the cell.", "The dispersion's lines are in the reciprocal axes of the conventional cell, and run from Γ up to the wave that doubles the primitive cell. A point with * is interpolated, which is least sure for the lowest branches, and can make a real mode imaginary. At ζ = 0 the longitudinal modes have their shift for that direction. On a superlattice under 10 Å across, a low mode with * can be off by half or more, as one was in our test of HfVGe. The moments make some equivalent directions unlike. Each line is only one of those, and its indices don't say which.", "A negative frequency is an imaginary one.", "Wavevectors q are in the reciprocal axes of the conventional cell.", "Our tests of these vibrations against measurement had no crystal with a partly filled 4f shell in the core.", "The remaining notes are on the crystal's structure and ground state.", "A real form can lie above another if it is made at high pressure or temperature. DFT can also misrank two forms, as r²SCAN puts rutile above anatase, and hcp Co above bcc.", "Dy is calculated as trivalent, with its 4f electrons held in the core, so their moment and levels are left out. Its PAW file is pslibrary's, regenerated with an added f projector that was set by agreement with VASP.", "In our tests on oxides, the gap in r²SCAN with a U missed measured ones by 0.5 eV on average, and was about as often too wide as too narrow.", "r²SCAN+U can choose the wrong magnetic order, or give one to a crystal that really has none."], "caution": "Some of these results are doubtful; see the notes after them.", "values": {"has_imaginary_modes": true, "most_imaginary_frequency_cm-1": -48, "most_imaginary_at": "Γ", "highest_frequency_cm-1": 823, "optical_frequencies_at_gamma_cm-1": [-48, 42, 101, 112, 116, 167, 169, 171, 175, 200, 208, 239, 248, 290, 313, 317, 337, 390, 405, 420, 426, 535, 568, 790], "highest_longitudinal_frequency_at_gamma_cm-1": 823, "frequencies_at_zone_boundary_cm-1": {"q = (0, 0, 1)": [14, 35, 62, 77, 96, 109, 111, 136, 146, 153, 172, 181, 192, 198, 233, 244, 272, 320, 333, 354, 399, 452, 454, 480, 532, 609, 791], "q = (0, 1/2, 1/2)": [35, 36, 75, 81, 96, 102, 115, 134, 159, 169, 172, 190, 209, 248, 272, 278, 322, 324, 332, 333, 393, 403, 476, 484, 549, 566, 791], "q = (1/2, 0, 1/2)": [70, 77, 92, 105, 106, 119, 128, 133, 134, 150, 169, 196, 219, 219, 271, 292, 313, 332, 366, 387, 387, 408, 435, 436, 536, 538, 776], "q = (1/2, 1/2, 0)": [75, 81, 92, 106, 109, 131, 138, 139, 141, 158, 182, 206, 232, 244, 286, 295, 335, 346, 349, 390, 394, 408, 454, 456, 503, 522, 776]}, "dispersion_cm-1": {"(ζ, 0, 0)": {"ζ = 0": [-48, 0, 0, 0, 58, 101, 112, 116, 167, 169, 171, 200, 208, 209, 239, 248, 313, 317, 337, 390, 405, 420, 426, 440, 535, 568, 823], "ζ = 1/2*": [72, 75, 94, 106, 117, 119, 122, 138, 145, 145, 167, 175, 215, 232, 259, 306, 312, 333, 364, 385, 387, 408, 433, 439, 529, 543, 776], "ζ = 1": [14, 35, 62, 77, 96, 109, 111, 136, 146, 153, 172, 181, 192, 198, 233, 244, 272, 320, 333, 354, 399, 452, 454, 480, 532, 609, 791]}, "(0, ζ, 0)": {"ζ = 0": [-40, 0, 0, 0, 42, 101, 116, 128, 167, 171, 175, 175, 200, 208, 239, 290, 313, 317, 329, 337, 405, 420, 426, 528, 535, 568, 790], "ζ = 1/2*": [36, 68, 73, 74, 84, 96, 109, 141, 165, 166, 172, 193, 209, 251, 266, 274, 318, 327, 328, 336, 394, 410, 468, 491, 546, 567, 791], "ζ = 1": [14, 35, 62, 77, 96, 109, 111, 136, 146, 153, 172, 181, 192, 198, 233, 244, 272, 320, 333, 354, 399, 452, 454, 480, 532, 609, 791]}, "(0, 0, ζ)": {"ζ = 0": [-48, 0, 0, 0, 42, 112, 112, 116, 167, 169, 171, 175, 200, 218, 239, 248, 290, 313, 337, 390, 393, 420, 426, 507, 535, 591, 790], "ζ = 1/2*": [-30, 34, 39, 56, 77, 107, 108, 114, 151, 166, 177, 183, 199, 207, 238, 241, 281, 317, 335, 367, 396, 437, 441, 496, 532, 601, 791], "ζ = 1": [14, 35, 62, 77, 96, 109, 111, 136, 146, 153, 172, 181, 192, 198, 233, 244, 272, 320, 333, 354, 399, 452, 454, 480, 532, 609, 791]}}, "density_of_states": {"bin_width_cm-1": 50, "percent_of_modes": [3, 14, 15, 12, 7, 9, 9, 8, 7, 4, 6, 2, 0, 0, 0, 3, 0], "percent_imaginary": 0.2}, "mean_frequency_cm-1": null, "zero_point_energy_meV_per_atom": null, "vibrational_entropy_J_per_K_mol_atoms": null, "isochoric_heat_capacity_J_per_K_mol_atoms": null}, "structure": {"cell": {"a": 3.747, "b": 5.772, "c": 11.476}, "sites": [["Ba", "2a", 0, 0, 0], ["Dy", "4j", 0.5, 0, 0.2965], ["Co", "2c", 0.5, 0.5, 0], ["O", "2d", 0.5, 0, 0.5], ["O", "8l", 0, 0.241, 0.3491]], "relaxed_in": "r²SCAN+U (U = 2.3 eV on Co)", "starting_structure": "a measured one from the Crystallography Open Database"}, "ground_state": {"method": "r²SCAN+U", "program": "our DFT code", "energy_above_hull_meV_per_atom": 12, "magnetic_order_without_4f_moments": "antiferromagnetic"}, "notes_on_the_results": {"notes": ["There are imaginary modes at 1 of the 6 wavevectors that were calculated. The lowest calculated mode is 48i cm⁻¹ at Γ. It has 41% of its kinetic energy on O, 32% on Co, 16% on Dy and 11% on Ba, and moves the atoms mostly along b. O moves furthest. So the crystal would distort at 0 K, unless zero-point motion prevents it. Heat can make such a structure stable, which harmonic phonons can't show.", "The sums over the modes don't count as values, since they need every mode to be real. With every imaginary mode, which is 0.2% of all, taken as a real one of the same size, the sums over the zone give a mean frequency of 273 cm⁻¹, a zero-point energy of 50.8 meV per atom, and at 298 K an entropy of 26.1 and a heat capacity of 21.0 J/(K·mol of atoms). The lowest gap in the spectrum runs from 609 to 776 cm⁻¹.", "The forces are those of its calculated antiferromagnetic order at 0 K.", "The remaining notes are on the crystal's structure and ground state.", "The crystal lies 12 meV per atom above another structure of this formula, one from the Materials Project in space group Pnma."]}, "run_times": {"this_property": ["Our DFT code, r²SCAN+U single point, 5 runs (spin-polarised): from 5 s to 5 s (both of those: 36 atoms, 48 k-points) on one H100 GPU, summing to 26 s.", "Our DFT code, r²SCAN+U single point, 57 runs (spin-polarised): from 21 s (18 atoms, 96 k-points) to 3.7 min (36 atoms, 48 k-points) on 16 vCPUs, summing to 60 min.", "Our DFT code, r²SCAN+U single point, 20 runs (spin-polarised): from 71 s (18 atoms, 96 k-points) to 6.4 min (36 atoms, 48 k-points) on 4 vCPUs, summing to 65 min.", "Our DFT code, PBEsol+U single point, 5 runs (18 atoms, spin-polarised): from 5 s (30 k-points, light settings) to 93 s (200 k-points) on 4 vCPUs, summing to 2.6 min.", "Our DFT code, PBEsol+U search for the lowest filling of the orbitals, 2 runs (18 atoms, 15 k-points, spin-polarised, light settings): 9 to 32 s each on 4 vCPUs (Intel Xeon).", "Our DFT code, PBEsol+U relaxation (18 atoms, 36 k-points, spin-polarised, 6 steps): 2.5 min on 4 vCPUs (Intel Xeon Platinum 8175M).", "Our DFT code, PBEsol+U single point with band energies, 3 runs (18 atoms, 200 k-points, spin-polarised): from 44 s (bands at 33 k-points) to 67 s (bands at 11 k-points) on 4 vCPUs, summing to 2.9 min.", "Our DFT code, PBEsol+U DFPT permittivity and Born charges with their ground state (18 atoms, 72 k-points, 288-point k-mesh for the field's response in a reduced basis, spin-polarised): 2.9 min on one H100 GPU.", "phonopy, phonon spectrum and thermal properties from given force constants (9 atoms): 3 s on 4 vCPUs (AMD EPYC).", "phonopy, phonon density of states from given force constants (9 atoms): 3 s on 4 vCPUs (AMD EPYC).", "phonopy, phonon dispersion from given force constants (9 atoms): 1 s on 4 vCPUs (AMD EPYC).", "Together these used 21 vCPU-hours and 3.3 min of an H100."]}}